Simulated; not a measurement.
{"formula": "NiP2S6", "space_group": "C2", "property": "Bader charges", "method": {"name": "r²SCAN+rVV10, with Bader's analysis of the density", "program": "our DFT code", "known_error": "In our tests on over 100 crystals, our DFT code's and VASP's mean charges of an element differed by 0.01 e in the median, and by about 0.3 e at most, in perchlorates, where our DFT code's match a calculation with all the electrons."}, "notes": ["A Bader charge is not an oxidation state: in a salt it's usually smaller, and in an alloy it also counts how the atoms share the space.", "Our own script averages the atoms' charges, and gives any maximum of the density on a bond between two like atoms of a non-metal or metalloid to those atoms."], "caution": "The crystal's structure or ground state is in some doubt; see the notes after the results.", "values": {"mean_charges_e": {"Ni": 0.77, "P": 1.25, "S": -0.55}, "mean_basin_volumes_Å3": {"Ni": 9.8, "P": 10.8, "S": 24.8}}, "structure": {"cell": {"a": 5.728, "b": 9.926, "c": 6.596, "beta": 106.27}, "sites": [["Ni", "2a", 0, 0, 0], ["P", "4c", 0.0551, 0.3331, 0.1691], ["S", "4c", 0.2288, 0.1539, 0.2425], ["S", "4c", 0.2325, 0.8471, 0.24], ["S", "4c", 0.23, 0.9988, 0.7608]], "relaxed_in": "r²SCAN+rVV10", "starting_structure": "a calculated one from the Alexandria database"}, "ground_state": {"method": "r²SCAN+rVV10", "program": "our DFT code", "energy_above_hull_meV_per_atom": 104, "magnetic_order": "none"}, "notes_on_the_results": {"notes": ["The remaining notes are on the crystal's structure and ground state.", "In r²SCAN+rVV10, a gap as narrow as this crystal's is often half the real one, or less."]}, "run_times": {"this_property": ["Our DFT code, r²SCAN+rVV10 single point with Bader charges (9 atoms, 245 k-points): 12 s on 16 vCPUs (AMD EPYC)."]}}